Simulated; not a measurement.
{"formula": "Na14Cd2O9", "space_group": "P-3", "property": "point defect", "of": {"defect": "C on O's site", "site": ["O", "6g", 0.0388, 0.6947, 0.6598]}, "method": {"name": "HSE06 supercell at one k-point, with the atoms held where r²SCAN left them after a search in PBEsol, and corrected for its size", "program": "VASP 6.6.1, with our DFT code for the band gap and the permittivities, and pydefect 0.10.1 for the correction"}, "notes": ["VASP then ran HSE06 on six of the defect's structures and on the perfect cell, with the atoms held. Those are the states that were stable in r²SCAN or might become so, and the hybrid hasn't tested any other charge. The valence-band top is the perfect cell's highest level, moved by r²SCAN's step from its k-point to the true top, and the gap of 2.9 eV is HSE06's by our DFT code.", "The remaining notes are on the crystal's structure and ground state.", "The gap of an oxide of Zn, Cd, In or tetravalent Sn in r²SCAN is often half the real one."], "caution": "Some of these results are doubtful; see the notes after them.", "values": {"host_band_gap_eV": 2.89, "stable_charges": [4, 2, 1, 0], "further_charges_may_be_stable": true, "transition_levels": [{"charges": "+4/+2", "above_valence_band_eV": 1.48, "below_conduction_band_eV": 1.4}, {"charges": "+2/+1", "above_valence_band_eV": 2.18, "below_conduction_band_eV": 0.7}, {"charges": "+1/0", "above_valence_band_eV": 2.83, "below_conduction_band_eV": 0.06}]}, "structure": {"cell": {"a": 6.728, "c": 9.374}, "sites": [["Na", "2c", 0, 0, 0.2539], ["Na", "6g", 0.0411, 0.3583, 0.0922], ["Na", "6g", 0.0609, 0.6867, 0.4094], ["Cd", "2d", "1/3", "2/3", 0.7403], ["O", "1a", 0, 0, 0], ["O", "2d", "1/3", "2/3", 0.9753], ["O", "6g", 0.0388, 0.6947, 0.6598]], "relaxed_in": "r²SCAN", "starting_structure": "a calculated one from the Materials Project"}, "ground_state": {"method": "r²SCAN", "program": "our DFT code", "energy_above_hull_meV_per_atom": 2, "magnetic_order": "none"}, "notes_on_the_results": {"notes": ["Charges from +4 to −2 were calculated, in a supercell of 75 atoms whose images lie 11.5 Å apart. There, at one mean-value k-point, away from Γ, VASP relaxed 29 defect structures with PBEsol, and then, with r²SCAN, the best at each charge that the defect held. A relaxation stops, often at its first step in the second functional, once it is predicted to gain under 4 meV more in the first or 8 meV in the second, and that gain is counted. One that runs out of steps may have up to 50 meV left. The size correction (after Kumagai and Oba) uses a static permittivity of 6.6 to 7.7 by axis. Of three sites it is on the one that is lowest at a charge of −2, by 0.03 and 0.58 eV in PBEsol. Its other charges were started only there, and on another site its levels may differ.", "As the Fermi level rises through the gap, the defect's charge goes from +4 to +2, then +1, then 0. (+4/+2) lies 1.48 eV above the valence-band top and 1.40 eV below the conduction-band bottom. It takes more than one electron at once (negative U), and there the charge +3 lies 0.21 eV higher. (+2/+1) lies 2.18 eV above the valence-band top and 0.70 eV below the conduction-band bottom. (+1/0) lies 2.83 eV above the valence-band top and 0.06 eV below the conduction-band bottom. No negative state was found to be stable in the gap (though the crossing (0/−1) lies only 0.28 eV inside the conduction band).", "Counting from the valence-band top, the study from r²SCAN's energies, in the same gap, has (+4/+2) at 1.40 eV; (+2/+1) at 2.17 eV; (+1/0) at 2.35 eV.", "At a charge of 0, with two unpaired electrons and 81% of the atoms' spin on one C, it has 1 Cd at 2.19 Å and 6 Na at 2.40 to 2.65 Å, where O had 1 Cd at 2.22 Å and 6 Na at 2.27 to 2.45 Å. At a charge of +1, with one unpaired electron and 50% of the atoms' spin on four Na, one C and two O, it has 2 O at 1.31 Å and 1 Na at 2.38 Å, where O had 1 Cd at 2.22 Å and 6 Na at 2.27 to 2.45 Å (of which 5 Na are now 2.80 to 4.87 Å away and 1 Cd is now 3.27 Å away), and lies 2.5 Å off the site, and one Na atom has moved 2.6 Å off its site. At a charge of +2, it has 2 O at 1.31 Å and 1 Na at 2.37 Å, where O had 1 Cd at 2.22 Å and 6 Na at 2.27 to 2.45 Å (of which 5 Na are now 2.95 to 4.69 Å away and 1 Cd is now 3.29 Å away), and lies 2.2 Å off the site, and one Na atom has moved 2.7 Å off its site. At a charge of +4, it has 2 O at 1.31 Å and 2 Na at 2.56 to 2.59 Å, where O had 1 Cd at 2.22 Å and 6 Na at 2.27 to 2.45 Å (of which 4 Na are now 3.26 to 4.38 Å away and 1 Cd is now 3.36 Å away), and lies 2.2 Å off the site, and one Cd atom has moved 2.8 Å away from the defect's site.", "No charge more positive than +4 was calculated, though it may reach one, so a level may be missing. Each charge's spin was chosen at a k-point that splits degenerate levels, and in PBEsol unless another came close there, so a higher one may be the true one. At a charge of +1, +2 and +4 it has moved so far that it is really an interstitial beside a vacancy. Only the nearest neighbours are listed, so longer bonds may be left out.", "HSE06 often makes so wide a gap too narrow, by a few tenths of an eV or, in the widest, by over 2 eV, so levels may lie further from one edge or both than is given, and one just inside the true gap may be missed."], "on_the_method": {"known_error": "Only two deep acceptors' levels were checked, which were 0.06 and 0.13 eV deeper than measured."}}, "run_times": {"this_property": ["Our DFT code, r²SCAN single point (25 atoms, 24 k-points): 13 s on 4 vCPUs (AMD EPYC).", "Our DFT code, HSE06 single point (25 atoms, 24 k-points): 55 s on 16 vCPUs (AMD EPYC).", "Our DFT code, r²SCAN single point with band energies (25 atoms, 48 k-points, bands at 4 k-points): 16 s on 4 vCPUs (AMD EPYC).", "Our DFT code, r²SCAN DFPT Γ-point phonons, permittivity and Born charges with their ground state (25 atoms, 48 k-points, further k-points of its own for the field's response): 73 s on 16 vCPUs (AMD EPYC).", "pydefect, finite-size charge corrections, 35 runs: 2 to 5 s each on 4 vCPUs, summing to 86 s.", "Its runs, timed or not, include those on the perfect crystal, and the semilocal search for the defect's structures."]}}